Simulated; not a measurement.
{"formula": "La3NiAl3Si2", "space_group": "P-62m", "property": "magnetic moments under pressure", "method": {"name": "r²SCAN, from cells of slightly less and more volume with the shape and atoms relaxed, at 0 K", "program": "dft", "known_error": "In our tests of r²SCAN on three strongly magnetic metals, the net moment's fall with pressure was within 12% of the measured one in two of them, but three times too small in YFe₂, and in 29 crystals whose d ln m/d ln V was 1 or more, another meta-GGA found no magnetic order in half, and typically differed by a factor of two in the rest."}, "caution": "The crystal's structure or ground state is in some doubt; see the notes after the results.", "values": {"log_moment_slope_with_log_volume": 9.61, "hydrostatic_bulk_modulus_GPa": 74.3}, "structure": {"cell": {"a": 7.18, "c": 4.386}, "sites": [["La", "3f", 0.4038, 0, 0], ["Ni", "1a", 0, 0, 0], ["Al", "3g", 0.7765, 0, 0.5], ["Si", "2d", "1/3", "2/3", 0.5]], "relaxed_in": "r²SCAN", "starting_structure": "a calculated one from the Alexandria database"}, "ground_state": {"method": "r²SCAN", "program": "dft", "energy_above_hull_meV_per_atom": 85, "magnetic_order": "antiferromagnetic", "kind_of_order_is_decided_in_this_method": false}, "notes_on_the_results": {"notes": ["With 2% less and more volume (steps of 0.02 in ln V), and the shape and atoms relaxed, in the same magnetic order, the pressure changes by +1.55 and −1.42 GPa, which is a bulk modulus of 74.3 GPa. Each 1% of volume changes a by 0.42% and c by 0.15%.", "The integral of the spin density's size, which is 0.06 μB per atom, changes by −20.45% when squeezed and by +18.00% when stretched, so d ln m/d ln V is 9.61.", "The remaining notes are on the crystal's structure and ground state.", "The magnetic order is undecided, since the lowest states are too close to rank with confidence. Only some starts reach its moments, and DFT often gives such a metal moments that the real one lacks, so this one's may not be real."]}, "run_times": {"this_property": ["r²SCAN relaxation in a fixed cell, 8 runs (18 atoms, 240 k-points, spin-polarised): from 77 s (3 steps) to 3.6 min (4 steps) on 16 vCPUs (Intel Xeon), summing to 19 min."]}}